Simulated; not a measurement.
{"formula": "SiSe", "space_group": "Cmc2_1", "property": "Seebeck coefficient against doping and temperature", "of": {"carriers": "holes"}, "method": {"name": "Boltzmann equation at a constant relaxation time, on r²SCAN's bands with spin–orbit coupling and without rVV10", "program": "The DFT code and BoltzTraP2 26.3.1", "known_error": "In our tests on 18 doped crystals with gaps under 1 eV in r²SCAN, it missed 76 measured coefficients by 24 μV/K in the median, and nine in ten by under 100."}, "notes": ["BoltzTraP2 interpolated the bands from 354 k-points that symmetry leaves distinct, and misses further points near the edges by about 1 meV.", "The undoped values hang on the gap, and the coefficient above all on the assumption that electrons and holes have the same relaxation time. At 300 K they hold only for a perfect crystal, since a real one's defects can outnumber so few carriers. At 300 K the coefficient can be tens of μV/K off, since the sums count no state over 18 kT from the Fermi level.", "Each mass is that of one parabolic band with as many holes and the same conductivity or Seebeck coefficient. Those are of the holes alone, and count the undoped crystal's own among them.", "The values without an axis are for grains of all orientations side by side.", "While one sign of carrier conducts, the coefficient depends on how the relaxation time changes with energy, and not on its length. The second set of values has scattering in proportion to the density of states, which in doped crystals missed measurements by more, nearly always falling short, and sometimes had the wrong sign.", "The highest power factor is sought among the dopings of 10¹⁷ to 10²¹ per cm³ that give the coefficient the carriers' own sign, and leave the Fermi level within 0.5 eV of the gap.", "Doping only moves the Fermi level in the static crystal's bands, which is crude at 10²¹ per cm³. Phonon drag and polarons are left out, and whether the crystal can be so doped or so heated isn't calculated."], "caution": "Some of these results are doubtful; see the notes after them.", "structure": {"cell": {"a": 3.506, "b": 14.032, "c": 3.967}, "sites": [["Si", "4a", 0, 0.0457, 0], ["Se", "4a", 0, 0.3493, 0.4433]], "relaxed_in": "r²SCAN+rVV10", "starting_structure": "a calculated one from the Alexandria database"}, "values": {"net_doping_per_cm3": [1e+18, 1e+19, 1e+20, 1e+21], "seebeck_coefficient_microvolt_per_K": {"300 K": [551, 353, 162, 32], "600 K": [540, 424, 228, 63], "900 K": [-44, 363, 268, 91]}, "seebeck_coefficient_with_scattering_by_density_of_states_microvolt_per_K": {"300 K": [514, 320, 143, 14], "600 K": [403, 394, 202, 34], "900 K": [-212, 243, 235, 60]}, "seebeck_coefficient_by_axis_microvolt_per_K": {"a": {"300 K": [555, 358, 174, 44], "600 K": [441, 443, 250, 85], "900 K": [-254, 274, 296, 121]}, "b": {"300 K": [537, 339, 148, 19], "600 K": [587, 405, 208, 33], "900 K": [382, 419, 240, 47]}, "c": {"300 K": [558, 360, 167, 34], "600 K": [536, 429, 233, 68], "900 K": [-69, 359, 273, 97]}}, "conductivity_over_relaxation_time_1e18_per_ohm_m_s": {"300 K": [0.03, 0.3, 3.1, 31], "600 K": [0.034, 0.32, 3.2, 30], "900 K": [0.21, 0.36, 3.1, 29]}, "conductivity_over_relaxation_time_by_axis_1e18_per_ohm_m_s": {"a": {"300 K": [0.0075, 0.075, 0.78, 12], "600 K": [0.01, 0.088, 0.91, 12], "900 K": [0.12, 0.13, 1.0, 12]}, "b": {"300 K": [0.029, 0.29, 2.8, 19], "600 K": [0.027, 0.26, 2.6, 18], "900 K": [0.083, 0.25, 2.3, 16]}, "c": {"300 K": [0.054, 0.54, 5.8, 63], "600 K": [0.065, 0.59, 6.1, 62], "900 K": [0.43, 0.71, 6.1, 60]}}, "undoped_seebeck_coefficient_microvolt_per_K": {"300 K": -412, "600 K": -194, "900 K": -135}, "undoped_seebeck_coefficient_with_scattering_by_density_of_states_microvolt_per_K": {"300 K": -864, "600 K": -406, "900 K": -266}, "undoped_seebeck_coefficient_by_axis_microvolt_per_K": {"a": {"300 K": -844, "600 K": -458, "900 K": -316}, "b": {"300 K": 528, "600 K": 417, "900 K": 336}, "c": {"300 K": -494, "600 K": -231, "900 K": -159}}, "undoped_conductivity_over_relaxation_time_1e18_per_ohm_m_s": {"300 K": 1.5e-05, "600 K": 0.016, "900 K": 0.22}, "undoped_conductivity_over_relaxation_time_by_axis_1e18_per_ohm_m_s": {"a": {"300 K": 8.2e-06, "600 K": 0.0096, "900 K": 0.13}, "b": {"300 K": 6.3e-06, "600 K": 0.0061, "900 K": 0.073}, "c": {"300 K": 2.9e-05, "600 K": 0.033, "900 K": 0.45}}, "undoped_carriers_of_each_sign_per_cm3": {"300 K": 150000000000000.0, "600 K": 1.8e+17, "900 K": 2.4e+18}, "fermi_level_below_the_valence_band_top_eV": {"300 K": [-0.1, -0.04, 0.04, 0.28], "600 K": [-0.25, -0.13, 0.01, 0.27], "900 K": [-0.33, -0.23, -0.04, 0.26]}, "conductivity_mass_in_electron_masses": {"300 K": [0.94, 0.94, 0.91, 0.9], "600 K": [0.9, 0.9, 0.89, 0.92], "900 K": [0.9, 0.9, 0.9, 0.96]}, "seebeck_mass_in_electron_masses": {"300 K": [1.6, 1.6, 1.5, 1.1], "600 K": [1.4, 1.4, 1.3, 1.1], "900 K": [1.2, 1.2, 1.2, 1.1]}, "highest_power_factor_over_relaxation_time_1e10_W_per_m_K2_s": {"300 K": 8.2, "600 K": 19, "900 K": 30}, "doping_at_that_power_factor_per_cm3": {"300 K": 1e+20, "600 K": 2e+20, "900 K": 4e+20}, "seebeck_coefficient_at_that_power_factor_microvolt_per_K": {"300 K": 150, "600 K": 156, "900 K": 158}, "gap_of_these_bands_eV": 0.62}, "ground_state": {"method": "r²SCAN+rVV10", "program": "dft", "energy_above_hull_meV_per_atom": 47, "magnetic_order": "none"}, "notes_on_the_results": {"notes": ["The undoped crystal's own electrons and holes change the coefficient by 10 μV/K or more up to 10¹⁸ per cm³ at 600 K and up to 10¹⁹ at 900 K, and the second set's often at heavier doping and lower temperature too. Those values, of which some even have their sign reversed, hang on the gap, and on giving electrons and holes the same relaxation time. r²SCAN usually makes a gap too narrow. HSE06 gives these bands a gap of 1.01 eV.", "The bands have a gap of 0.62 eV, against a gap of 0.63 eV without spin–orbit coupling.", "Within 0.3 eV of their top, the valence bands have maxima at a point near k = (0.08, 0.99, 0) (2 valleys, in one spin–orbit branch) and at the zone-boundary point k = (0, 1, 0) (one valley, in one spin–orbit branch, 0.02 eV lower). Here k is in the reciprocal axes of the conventional cell. Valleys with a barrier of under 15 meV between them count as one. Where the coupling parts the spins, a valley that is named for a point may lie beside it.", "The remaining notes are on the crystal's structure and ground state.", "At its size, the gap in r²SCAN+rVV10 is typically 20 to 40% too narrow, by our tests, and can be under half the real one."]}, "run_times": {"this_property": ["r²SCAN single point, 2 runs (4 atoms): 5 s (100 k-points) and 5 s (450 k-points) on 4 vCPUs.", "r²SCAN single point with band energies, 2 runs (4 atoms, 216 k-points): 10 s (bands at 221 k-points) and 12 s (bands at 15 k-points) on 4 vCPUs.", "r²SCAN+SOC single point with band energies, 3 runs (4 atoms, 216 k-points): from 9 s (bands at 96 k-points) to 14 s (bands at 125 k-points) on 16 vCPUs (AMD EPYC), summing to 33 s.", "BoltzTraP2, band interpolation and Boltzmann transport (4 atoms, 8 bands, 354 irreducible k-points): 8 s on 4 vCPUs (AMD EPYC).", "BoltzTraP2, band interpolation and search for valleys (4 atoms, 8 bands, 354 irreducible k-points): 6 s on 4 vCPUs (AMD EPYC).", "Together these used 12 vCPU-minutes."]}}